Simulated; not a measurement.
{"step": "Ni(acac)2* + H* → Ni(acac)* + Hacac*", "abbreviations": {"Hacac": "acetylacetone (enol), C5H8O2", "acac": "acetylacetonate, C5H7O2"}, "face": "NiSi(111)", "about": "Part of a network of reactions for the thermal atomic layer deposition of NiSi on itself. The slab was cut from the crystal at rev-vdW-DF2's lattice (a = 5.156, b = 3.364, c = 5.600 Å), and is 8.2 Å thick, with its lowest 57% of atoms held and Ni and Si outermost. In rev-vdW-DF2 it had the lowest surface energy, by only 1 to 3%, of 39 endings of 9 low-index faces that aren't polar, each in its smallest cell, at chemical potentials midway between those of the film's equilibria with its two neighbouring solids. In rev-vdW-DF2's tests of this slab with Cl, CO and an adatom, a finer k-mesh than the energies' moved an energy of adsorption by up to 0.01 eV (0.8%), a wider cell (where the site was the same) by 0.009 eV (0.7%), and more held layers by 0.03 eV (2.3%), where the percentages are of those energies' mean size.", "method": "Plane-wave PAW DFT in our DFT code. rev-vdW-DF2 made the structures and vibrations, from starts that learned potentials proposed, and r²SCAN+rVV10, optB88-vdW and RPBE are single points on those structures. optB88-vdW is close kin to rev-vdW-DF2, so their agreement shows little, and RPBE has no dispersion, so it binds large fragments too weakly. A star marks what is adsorbed. Each fragment is alone in its cell on a clean face, where a film that grows is crowded and rough. Energies are electronic, with no zero-point energy unless they say so. The slab is Ni56Si64, with its lowest 68 atoms held, in a cell of 1.54 nm² by 27.5 Å, with a dipole correction. Its k-mesh is 2×2 shifted for structures and 3×3 shifted for energies, which are extrapolated from a Gaussian smearing of 0.2 eV. Each energy had a search for lower electronic states. rev-vdW-DF2's also tested for a magnet, and the other methods have spin only where it found one. Wavenumbers are with the slab held still, so by the reduced mass the stretch of a bond to one of its atoms is too low, by up to about half where that atom is much the lighter. Reactants and products are each at their lowest found, and apart, from runs that aren't among those timed here. For a metal complex that any cycle doses, a whole silane, H2, O2, O3 and N2O, that is only among the forms in which it lands from the gas. Atoms count as bonded within 1.22 times the sum of their covalent radii plus 0.1 Å, and hollows of different stacking aren't told apart.", "search": "The learned potential PET-MAD began 64 scans, and refined the lowest. Another learned potential climbed from 32 copies of the lowest tops. DFT tried 2 of the lowest paths, and a lower one may exist. Moves between sites and conformers are taken to be faster than the step. One calculator jumped between all these structures, which is the likely cause of any warning on its trajectory's energy.", "known_errors": ["Against 15 barriers of small molecules on Ru, Rh, Ir and NiAl, derived from measurements (three are those of functionals that match molecular beams, one of them RPBE), the mean absolute error was 0.41 eV (46% of the mean size) in rev-vdW-DF2, 0.50 (55%) in r²SCAN+rVV10, 0.35 (39%) in optB88-vdW and 0.16 (18%) in RPBE. On average rev-vdW-DF2 put the 7 from the gas 0.56 eV (77%) too low, the 5 splittings on the surface 0.29 eV (31%) too low and the 3 recombinations 0.28 eV (22%) too high. In rev-vdW-DF2, 29 differences between them of over 0.2 eV (0.87 on average) were 58% off, and 86% had the right sign. So rev-vdW-DF2 missed our pass mark (0.2 eV and 25%, with differences under 50% off and 85% right in sign). RPBE met it. Trends between faces are barely tested. No measured case had a halogen, a precursor or a large ligand, or was on Mo or a silicide.", "In all 26 whole reactions that were checked against tabulated enthalpies (of metal halides, carbonyls and RuO₄), all four methods put the way from the gaseous precursor to the film too far uphill, by a mean 1.6 to 1.9 eV a molecule (47% to 57% of the mean size). Their spread doesn't show this error, and how it's shared among the steps is unknown.", "A random 162 steps were searched again on PET-MAD alone, about three times as hard and from another seed. In rev-vdW-DF2 its top was over 0.1 eV lower (about 14% of a typical barrier) in 24, and that much higher in 11. Only 10 of the lower ones were converged saddles that lead to the products, and those were at most 0.5 eV lower.", "As a test of the program alone, VASP made r²SCAN+rVV10 single points on the same structures for 1099 steps of smaller fragments without spin. Its barriers differed from our DFT code's by a mean 0.004 eV (0.6% of their mean size), and by at most 0.03."], "outcome": "On the lowest proposed path DFT couldn't converge this step's saddle, so the barrier is only an estimate, which may be too high or too low. The top is no stationary point: DFT relaxed it with its reacting coordinates held where PET-MAD's path was highest, and with springs on any other bond within the adsorbate that was about to part. ", "reaction_energy_eV": {"rev-vdW-DF2": -1.57, "r²SCAN+rVV10": -1.61, "optB88-vdW": -1.23, "RPBE": -1.19, "range": "0.42 eV, 30% of their mean size (0.38 eV without RPBE)", "signs": "agree"}, "in_rev-vdW-DF2": {"apart": {"Ni(acac)2*": "Ni to 1 Si; C to 1 Si; O to 1 Si (×2)", "H*": "H to 1 Si", "Ni(acac)*": "Ni to 2 Ni and 3 Si; C to 1 Si (×2); O to 1 Si", "Hacac*": "C to 1 Si (×3); O to 1 Ni and 1 Si"}, "at_the_top": {"bonds_to_the_slab_Å": {"Ni1–Si(s)": [2.19, 2.23], "Ni1–Ni(s)": [2.49, 2.75], "C6–Si(s)": [1.98], "O7–Si(s)": [2.03], "O15–Si(s)": [1.72], "C22–Si(s)": [2.09]}, "own_bonds_Å": {"C2–C6": 1.52, "C6–O7": 1.51, "C6–C8": 1.49, "C8–C10": 1.35, "C10–C11": 1.49, "C10–O15": 1.38, "C16–C20": 1.5, "Ni1–O21": 2.07, "C20–O21": 1.25, "C20–C22": 1.49, "C22–C24": 1.49, "C24–C25": 1.5, "Ni1–O29": 2.04, "C24–O29": 1.25}, "bader_charge_e": -2.09, "bader_charges_e": {"Ni1": 0.1, "C2": 0.02, "C6": -0.19, "O7": -1.09, "C8": -0.04, "C10": 0.5, "C11": 0.03, "O15": -1.35, "C16": 0.0, "C20": 0.87, "O21": -1.1, "C22": -0.46, "C24": 0.86, "C25": 0.01, "O29": -1.1}, "work_function_eV": {"clean": 4.92, "with_it": 3.75}, "d_band_centre_of_the_bonded_atoms_when_clean_eV": -1.95, "largest_move_of_a_slab_atom_Å": 0.31, "wavenumbers_cm-1": "53 66 71 77 94 99 111 122 129 132 135 163 178 184 189 211 217 228 246 249 263 265 289 299 347 361 370 433 434 481 503 523 556 605 611 651 663 687 780 858 870 881 922 936 944 958 984 1006 1008 1014 1022 1024 1071 1134 1136 1161 1207 1276 1284 1309 1334 1335 1351 1353 1398 1402 1409 1411 1415 1423 1425 1429 1529 1580 1628 2273 2912 2913 2925 2933 2975 2978 2979 2988 2993 3006 3032 3054 3061 3070"}}, "notes": ["Ni(acac)2* is taken as it lands from the gas, with no full bond from its Ni to the slab. A form with one may be much lower, and may be the one in which it lands on another face.", "Whatever has over nine atoms other than H is in a wider cell than the rest. Each energy is taken against its own cell's clean slab.", "Another path has a saddle in rev-vdW-DF2, at +0.95 eV from this top."], "run_times": ["a search for a fragment's poses with the learned potential PET-MAD (149 atoms): 3,573 s on 16 vCPUs (AMD EPYC).", "a search for a step's saddles with the learned potential PET-MAD (150 atoms): 8,612 s on 16 vCPUs (Intel Xeon).", "rev-vdW-DF2 search for a saddle and its ends in our DFT code, with the learned potential PET-MAD choosing the steps (150 atoms): 9,044 s on 16 vCPUs (AMD EPYC).", "rev-vdW-DF2 relaxation of a slab in our DFT code (120 atoms): 55 s on 16 vCPUs (AMD EPYC).", "rev-vdW-DF2 single point on a slab in our DFT code, with a search for lower electronic states, 3 runs (120 to 150 atoms): 36 to 1,245 s each on 16 vCPUs (AMD EPYC, Intel Xeon).", "r²SCAN+rVV10 single point on a slab in our DFT code, with a search for lower electronic states, 2 runs (120 to 150 atoms): 214 to 361 s each on 16 vCPUs (AMD EPYC).", "optB88-vdW single point on a slab in our DFT code, with a search for lower electronic states, 2 runs (120 to 150 atoms): 69 to 104 s each on 16 vCPUs (AMD EPYC).", "RPBE single point on a slab in our DFT code, with a search for lower electronic states, 2 runs (120 to 150 atoms): 54 to 280 s each on 16 vCPUs (AMD EPYC, Intel Xeon).", "searches for saddles and their ends with a learned potential, and not DFT (150 atoms): 14 s on one shared H100.", "rev-vdW-DF2 force constants of an adsorbate by finite differences in our DFT code, 5 runs (150 atoms): 983 to 1,546 s each on 16 vCPUs (AMD EPYC, Intel Xeon)."]}